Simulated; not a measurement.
{"formula": "LaRhSn2", "space_group": "Cmcm", "property": "orbital make-up of the electronic states", "method": {"name": "r²SCAN, with Löwdin's projections of the states", "program": "our DFT code", "known_error": "In our tests on 61 crystals, our DFT code and VASP agreed within 0.05 eV on a centre and 1 point on a share nine times in ten, but another choice of orbitals often changes a share by 10 to 60% of itself, and typically moves a centre by 0.1 eV, or by 0.3 for an early metal's d and 0.7 for a metal's p."}, "notes": ["Our DFT code projects the states on free atoms' orbitals, made orthogonal by Löwdin's method, and our own script averages over energy, so counts and shares are approximate.", "A shell's centre is the mean energy of the middle 80% of its filled states, over all its element's atoms, and its marks are the means around their 10% and 90% points. Its count includes its share of the bonds, so a formally empty shell has one too.", "Energies are from the Fermi level, and states are counted down to −12 eV, or −17 for La 5d, Sn 5s and Sn 5p. A shell may have gaps between its marks, so its centre is a mean and needn't be a level. Weight in a distant band can pull a mark far out, and the centre too.", "Densities of states are of both spins, and are converged to about 5%, except beside narrow peaks and in dips. Those at the Fermi level are averaged over about 0.1 eV, so beside a steep edge they take in its tail.", "The rest of the states lies in shells that aren't named, such as most elements' outer s, or in no orbital, as between the atoms. Most metals' empty p shells aren't projected on, so their neighbours' counts and shares take in part of that weight.", "The d shell of La is wide enough to take in part of the neighbours' states, so its weight in the filled states and at the Fermi level can be too high.", "The f shell of La is empty in the free atom, so its count is mixed in from other states, and its weight in the filled states and at the Fermi level depends much on the projection.", "These states are calculated without spin–orbit coupling, which would split Sn 5p."], "values": {"filled_shells": {"La 5d": {"electrons_per_atom": 2.1, "centre_eV": -2.12, "lower_mark_eV": -6.8, "upper_mark_eV": -0.3}, "La 4f": {"electrons_per_atom": 0.2, "centre_eV": -1.5, "lower_mark_eV": -4.5, "upper_mark_eV": -0.2}, "Rh 4d": {"electrons_per_atom": 8.5, "centre_eV": -2.43, "lower_mark_eV": -4.1, "upper_mark_eV": -1.0}, "Sn 5s": {"electrons_per_atom": 1.3, "centre_eV": -7.76, "lower_mark_eV": -9.4, "upper_mark_eV": -4.0}, "Sn 5p": {"electrons_per_atom": 2.7, "centre_eV": -2.79, "lower_mark_eV": -6.0, "upper_mark_eV": -0.7}}, "states_at_the_fermi_level_per_eV_per_atom": 0.45, "mean_states_per_eV_per_atom_in_ranges_from_the_fermi_level": {"−1.5 to 0 eV": 0.71, "−0.3 to 0 eV": 0.52, "0 to 0.3 eV": 0.43, "0 to 1.5 eV": 0.43}, "shares_at_the_fermi_level_percent": {"La 5d": 32, "Sn 5p": 31, "Rh 4d": 23, "La 4f": 5, "Sn 5s": 4, "the rest": 5}, "states_at_the_fermi_level_per_eV_per_atom_of_its_element": {"La 5d": 0.56, "La 4f": 0.085, "Rh 4d": 0.42, "Sn 5s": 0.038, "Sn 5p": 0.28}}, "structure": {"cell": {"a": 4.588, "b": 18.796, "c": 4.623}, "sites": [["La", "4c", 0, 0.1118, 0.25], ["Rh", "4c", 0, 0.3201, 0.25], ["Sn", "4c", 0, 0.4556, 0.25], ["Sn", "4c", 0, 0.7492, 0.25]], "relaxed_in": "r²SCAN", "starting_structure": "a calculated one from the Materials Project"}, "ground_state": {"method": "r²SCAN", "program": "our DFT code", "energy_above_hull_meV_per_atom": 0, "magnetic_order": "none"}, "notes_on_the_results": {"notes": ["Within 1.5 eV of the Fermi level the density of states, per eV and atom and averaged over about 0.1 eV, is highest (0.99) at −1.40 eV. Within 1.5 eV of the Fermi level it is lowest (0.32) at +0.90 eV."]}, "run_times": {"this_property": ["Our DFT code, r²SCAN single point with density of states (8 atoms, 8×8×8 k-mesh, 3,150-point k-mesh for the density of states): 51 s on 16 vCPUs (Intel Xeon)."]}}